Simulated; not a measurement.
{"formula": "La2Pd2Ge3", "space_group": "Cmcm", "property": "Bader charges", "method": {"name": "r²SCAN, with Bader's analysis of the density", "program": "our DFT code", "known_error": "In our tests on over 100 crystals, our DFT code's and VASP's mean charges of an element differed by 0.01 e in the median, and by about 0.3 e at most, in perchlorates, where our DFT code's match a calculation with all the electrons."}, "notes": ["Sites are numbered by element in the order of the structure's list, and are given only where an element's atoms differ by 0.05 e or more.", "A Bader charge is not an oxidation state: in a salt it's usually smaller, and in an alloy it also counts how the atoms share the space.", "Our own script averages the atoms' charges, and gives any maximum of the density on a bond between two like atoms of a non-metal or metalloid to those atoms.", "Electrons between the atoms, as in an electride, count as an atom's unless the density has a maximum there."], "values": {"mean_charges_e": {"La": 1.48, "Pd": -0.56, "Ge": -0.61}, "charges_of_unlike_sites_e": {"Ge1": -0.18, "Ge2": -0.83}, "mean_basin_volumes_Å3": {"La": 21.8, "Pd": 19.8, "Ge": 21.7}}, "structure": {"cell": {"a": 4.412, "b": 18.843, "c": 7.14}, "sites": [["La", "4c", 0, 0.055, 0.25], ["La", "4c", 0, 0.8426, 0.25], ["Pd", "8f", 0, 0.3035, 0.5498], ["Ge", "4c", 0, 0.2226, 0.25], ["Ge", "8f", 0, 0.4386, 0.069]], "relaxed_in": "r²SCAN", "starting_structure": "a calculated one from the Alexandria database"}, "ground_state": {"method": "r²SCAN", "program": "our DFT code", "energy_above_hull_meV_per_atom": 41, "magnetic_order": "none"}, "run_times": {"this_property": ["Our DFT code, r²SCAN single point with Bader charges (14 atoms, 360 k-points): 23 s on 16 vCPUs (AMD EPYC)."]}}